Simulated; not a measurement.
{"formula": "Sn3Bi8", "space_group": "P-1", "property": "plasma frequency and Fermi velocity", "method": {"name": "r²SCAN+rVV10", "program": "The DFT code and BoltzTraP2 26.3.1", "known_error": "In our tests on 28 metals, its plasma frequencies missed the measured ones by 13% in the median and were mostly too high, most of all in the magnets Fe and FeSn, at 1.7 and 2.6 times the measured."}, "notes": ["BoltzTraP2 interpolated the bands from 15202 irreducible k-points. The sums over the Fermi surface are at 300 K, without spin–orbit coupling. The plasma frequency is Drude's, unscreened. All electrons are taken to have one mean free path λ, which isn't calculated. Correlations that make electrons heavier are left out."], "caution": "The crystal's structure or ground state is in some doubt; see the notes after the results.", "structure": {"cell": {"a": 4.634, "b": 6.994, "c": 12.522, "alpha": 75.1, "beta": 85.89, "gamma": 62.64}, "sites": [["Sn", "1a", 0, 0, 0], ["Sn", "2i", 0.323, 0.2246, 0.0991], ["Bi", "2i", 0.0539, 0.1206, 0.3441], ["Bi", "2i", -0.1274, 0.7889, 0.2695], ["Bi", "2i", 0.4631, 0.4482, 0.8475], ["Bi", "2i", 0.4222, 0.318, 0.4785]], "relaxed_in": "r²SCAN+rVV10", "starting_structure": "a calculated one from the Alexandria database"}, "values": {"plasma_frequency_eV": 6.14, "rms_fermi_velocity_1e5_m_per_s": 9.93, "resistivity_times_mean_free_path_1e-16_ohm_m2": 14.0, "lowest_plasma_frequency_eV": 5.49, "highest_plasma_frequency_eV": 6.8, "resistivity_times_mean_free_path_along_best_axis_1e-16_ohm_m2": 11.9, "resistivity_times_mean_free_path_along_worst_axis_1e-16_ohm_m2": 16.5}, "ground_state": {"method": "r²SCAN+rVV10", "program": "dft", "energy_above_hull_meV_per_atom": 95, "magnetic_order": "none"}, "notes_on_the_results": {"notes": ["The plasma frequency is 6.80 eV at 22° from [111], 6.05 at 2° from [11−1] and 5.49 at 17° from the normal to the bc plane, with a root mean square of 6.14. On their own k-mesh, these sums have 0.46 states per eV and atom at the Fermi level.", "The resistivity times λ is 11.9 × 10⁻¹⁶ Ω m² at 23° from [111], 14.5 at 4° from [11−1] and 16.5 at 17° from the normal to the bc plane, with a harmonic mean of 14.0.", "The remaining notes are on the crystal's structure and ground state.", "The crystal's relaxation moved far from the starting structure.", "Started from a learned potential's guess instead, DFT relaxes the crystal into another form, with space group C2/m and 32.42 Å³ per atom, which is 29 meV per atom lower, and which the energy above the hull doesn't count."]}, "run_times": {"this_property": ["r²SCAN+rVV10 single point with band energies, 22 runs (11 atoms, 144 k-points): from 17 s (bands at 122 k-points) to 3.6 min (bands at 1,691 k-points) on 16 vCPUs, summing to 39 min.", "BoltzTraP2, band interpolation and Boltzmann transport, 4 runs (11 atoms, 7 bands): from 5 s (122 irreducible k-points) to 32 s (2,566 irreducible k-points) on 4 vCPUs (AMD EPYC), summing to 54 s.", "BoltzTraP2, band interpolation and Boltzmann transport, 2 runs (11 atoms, 7 bands): 97 s (6,762 irreducible k-points) and 14 min (15,202 irreducible k-points) on 32 vCPUs (AMD EPYC).", "Together these used 19 vCPU-hours."]}}